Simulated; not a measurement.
{"formula": "KCo3Fe(PO4)3", "space_group": "Pnnm", "property": "effective masses", "method": {"name": "r²SCAN+U without spin–orbit coupling or phonons, as the bare bands' conductivity masses, averaged over each edge's carriers at 300 K", "program": "The DFT code and BoltzTraP2 26.3.1"}, "notes": ["A carrier's mass is the harmonic mean over directions.", "The distance to the next band is the least at one k-point, among the states within 0.1 eV of the edge.", "A density-of-states mass is that of one band with both spins which would hold as many carriers.", "The moments are held in their order, which a real crystal may have lost at 300 K. Another order, even of nearly the same energy, can halve or double a heavy mass.", "Values are capped at 50 mₑ. A heavier mass is only rough, and the interpolation's noise can make it far too light.", "These masses can depend strongly on the U, and with the same U two codes differed by a quarter in one of our tests. Real carriers in such a crystal may hop as small polarons, which are left out.", "Coordinates of k are in the reciprocal axes of the conventional cell.", "The remaining notes are on the crystal's structure and ground state.", "In our tests on oxides, the gap in r²SCAN with a U missed measured ones by 0.5 eV on average, and was about as often too wide as too narrow.", "r²SCAN+U can choose the wrong magnetic order, or give one to a crystal that really has none."], "caution": "Some of these results are doubtful; see the notes after them.", "values": {"electron_mass_mₑ": "over 50", "electron_masses_by_direction_mₑ": {"along c": "over 50", "along a": "over 50", "along b": "over 50"}, "electron_density_of_states_mass_mₑ": 24, "effective_density_of_conduction_states_at_300_K_per_cm3": 2.9e+21, "conduction_bottom_at": "zone-boundary point k = (0.5, 0, 0.5)", "distance_to_the_next_conduction_band_of_its_spin_eV": 0.0, "distance_to_the_conduction_bottom_of_the_other_spin_eV": 0.54, "hole_mass_mₑ": "over 50", "hole_masses_by_direction_mₑ": {"along c": 33, "along a": "over 50", "along b": "over 50"}, "hole_density_of_states_mass_mₑ": 13, "effective_density_of_valence_states_at_300_K_per_cm3": 1.2e+21, "valence_top_at": "zone-boundary point k = (0, 0.5, 0.5)", "distance_to_the_next_valence_band_of_its_spin_eV": 0.0, "distance_to_the_valence_top_of_the_other_spin_eV": 0.83}, "structure": {"cell": {"a": 9.682, "b": 16.552, "c": 6.189}, "sites": [["K", "4g", 0.2012, 0.0346, 0], ["Co", "4g", 0.0417, 0.5904, 0], ["Co", "8h", 0.2445, 0.297, 0.2508], ["Fe", "4g", 0.4841, 0.6406, 0], ["P", "4g", 0.0378, 0.2182, 0], ["P", "4g", 0.2887, 0.4617, 0], ["P", "4g", 0.4526, 0.1664, 0], ["O", "4g", 0.102, 0.3057, 0], ["O", "4g", 0.1208, 0.7752, 0], ["O", "4g", 0.131, 0.4766, 0], ["O", "4g", 0.3568, 0.5435, 0], ["O", "4g", 0.388, 0.8214, 0], ["O", "4g", 0.3813, 0.2528, 0], ["O", "8h", 0.0932, 0.6215, 0.2983], ["O", "8h", 0.0943, 0.1785, 0.2049], ["O", "8h", 0.1681, 0.9102, 0.3009]], "relaxed_in": "r²SCAN+U (U = 2.3 eV on Co and 2.5 eV on Fe)", "starting_structure": "a calculated one from the Materials Project"}, "ground_state": {"method": "r²SCAN+U", "program": "dft", "energy_above_hull_meV_per_atom": 1, "magnetic_order": "ferrimagnetic", "kind_of_order_is_decided_in_this_method": false}, "notes_on_the_results": {"notes": ["The conduction band comes within 0.02 eV of its bottom at the zone-boundary point k = (0, 0.5, 0.5) too.", "Electrons, whose edge lies at the zone-boundary point k = (0.5, 0, 0.5): 53 mₑ along c, 420 along a and 900 along b, with a harmonic mean of 130. Their band comes within 0.02 eV of that edge at the zone-boundary point k = (0, 0.5, 0.5), where the gap counts as direct. Their density-of-states mass, that of one band with both spins which would hold as many carriers as all their valleys do, is 23.6 mₑ. Four bands of one spin meet at the edge, to within 5 meV. The other spin's edge lies about 0.54 eV higher.", "Holes, whose edge lies at the zone-boundary point k = (0, 0.5, 0.5): 32.8 mₑ along c, 300 along a and 330 along b, with a harmonic mean of 81. Their density-of-states mass, that of one band with both spins which would hold as many carriers as all their valleys do, is 12.8 mₑ. Two bands of one spin meet at the edge, to within 5 meV. The other spin's edge lies about 0.83 eV lower.", "HSE06 puts the conduction bottom at Γ, so the electrons' masses may differ from these.", "The remaining notes are on the crystal's structure and ground state.", "The magnetic order is undecided, since the lowest states are too close to rank with confidence."], "on_the_method": {"known_error": "We have no test on magnets or on bands as narrow as its electrons' and holes', whose masses depend strongly on the functional and the U, and whose real carriers often hop as small polarons."}}, "run_times": {"this_property": ["r²SCAN+U single point with band energies, 8 runs (80 atoms, 40 k-points, spin-polarised): from 58 s (bands at 18 k-points) to 12 min (bands at 108 k-points) on 16 vCPUs, summing to 46 min.", "BoltzTraP2, band interpolation and Boltzmann transport (80 atoms, 12 bands, 18 irreducible k-points): 3 s on 4 vCPUs (AMD EPYC).", "Together these used 12 vCPU-hours."]}}